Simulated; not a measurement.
{"formula": "Si2ON2", "space_group": "Cmc2_1", "property": "relaxed structure and ground state", "method": {"name": "LAK", "program": "VASP 6.6.1", "in_general": "The crystal is relaxed with density functional theory in VASP, a plane-wave PAW code, using LAK, a meta-GGA functional, with spin. DFT starts from a learned potential's guess (PET-MAD or PET-OMat) where that lies near the starting structure, and from the starting structure too where the guess goes far. A few collinear magnetic orders are tried wherever a moment survives, and the relaxation keeps the starting symmetry unless such an order lowers it. All this is at 0 K, for perfectly ordered crystals, without zero-point energy, spin–orbit coupling, a Hubbard U or long-range dispersion forces. VASP gives the energies, forces and stresses, and our own optimiser moves the atoms and the cell, with the stress corrected for the finite cutoff."}, "values": {"volume_Å3_per_atom": 11.87, "density_g_per_cm3": 2.8, "formation_energy_eV_per_atom": -1.791, "band_gap_eV": 5.64, "least_direct_gap_eV": 5.64, "magnetic_order": "none"}, "structure": {"cell": {"a": 8.871, "b": 5.502, "c": 4.864}, "sites": [["Si", "8b", 0.1769, 0.1509, 0], ["O", "4a", 0, 0.2118, 0.0521], ["N", "8b", 0.2181, 0.124, 0.6555]], "relaxed_in": "LAK", "starting_structure": "a measured one from the Crystallography Open Database", "before_relaxation": {"space_group": "Cmc2_1", "cell": {"a": 8.872, "b": 5.492, "c": 4.849}, "sites": [["Si", "8b", 0.1768, 0.1511, 0], ["O", "4a", 0, 0.2127, 0.0515], ["N", "8b", 0.219, 0.1229, 0.6548]]}}, "measured": ["Measured at an unlisted temperature: a = 8.872 Å, b = 5.492 Å and c = 4.849 Å (Sjöberg et al., Acta Crystallographica C, 1991; COD 2000185). The relaxed volume is 0.5% larger. In the measured cell, the relaxed fractional coordinates put every atom within 0.01 Å of its measured place."], "notes_on_the_results": {"notes": ["Relaxed Si₂ON₂: space group Cmc2_1, 10 atoms in the primitive cell, 11.87 Å³ per atom, 2.80 g/cm³", "Neighbours: Si has 1 O at 1.62 Å and 3 N (2 at 1.72 and 1 at 1.73 Å) [SiON₃ tetrahedron]. O has 2 Si at 1.62 Å (150° apart). N has 3 Si (2 at 1.72 and 1 at 1.73 Å). The shortest Si–Si distance is 2.94 Å.", "Formation energy: −1.791 eV per atom, from Si (space group Fd-3m), O₂ molecules and N₂ molecules.", "Magnetism: no moments survive from a start with parallel spins.", "Band gap (LAK): 5.64 eV, direct, at Γ."]}, "run_times": {"this_calculation": ["VASP, LAK single point, 2 runs (10 atoms): 47 s (48 k-points, spin-polarised, light settings) and 69 s (180 k-points) on 4 vCPUs (AMD EPYC).", "The learned potential PET-OMat, finite-difference Hessian to precondition DFT's relaxation (10 atoms): 9 s on 4 vCPUs (AMD EPYC).", "VASP, LAK relaxation (10 atoms, 48 k-points, 3 steps): 2.2 min on 4 vCPUs (AMD EPYC).", "VASP, LAK single point with band energies (10 atoms, 72 k-points, bands at 104 k-points): 3.3 min on 4 vCPUs (AMD EPYC).", "Together these used 30 vCPU-minutes."]}}